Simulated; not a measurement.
{"formula": "Hf3Sb", "space_group": "I-4", "property": "plasma frequency and Fermi velocity", "method": {"name": "r²SCAN", "program": "The DFT code and BoltzTraP2 26.3.1", "known_error": "In our tests on 28 metals, its plasma frequencies missed the measured ones by 13% in the median and were mostly too high, most of all in the magnets Fe and FeSn, at 1.7 and 2.6 times the measured."}, "notes": ["BoltzTraP2 interpolated the bands from 644 irreducible k-points. The sums over the Fermi surface are at 300 K, without spin–orbit coupling. The plasma frequency is Drude's, unscreened. All electrons are taken to have one mean free path λ, which isn't calculated. Correlations that make electrons heavier are left out."], "caution": "The crystal's structure or ground state is in some doubt; see the notes after the results.", "structure": {"cell": {"a": 11.203, "c": 5.664}, "sites": [["Hf", "8g", 0.0241, 0.1454, 0.2245], ["Hf", "8g", 0.0821, 0.6059, 0.0459], ["Hf", "8g", 0.1854, 0.7152, 0.4886], ["Sb", "8g", 0.034, 0.2093, 0.7229]], "relaxed_in": "r²SCAN", "starting_structure": "a calculated one from the Materials Project"}, "values": {"plasma_frequency_eV": 1.45, "rms_fermi_velocity_1e5_m_per_s": 1.79, "resistivity_times_mean_free_path_1e-16_ohm_m2": 46.1, "lowest_plasma_frequency_eV": 1.17, "highest_plasma_frequency_eV": 1.88, "resistivity_times_mean_free_path_along_best_axis_1e-16_ohm_m2": 29.8, "resistivity_times_mean_free_path_along_worst_axis_1e-16_ohm_m2": 63.6}, "ground_state": {"method": "r²SCAN", "program": "dft", "energy_above_hull_meV_per_atom": 0, "magnetic_order": "none"}, "notes_on_the_results": {"notes": ["The plasma frequency is 1.17 eV in the ab plane and 1.88 along c, with a root mean square of 1.45. On their own k-mesh, these sums have 0.56 states per eV and atom at the Fermi level.", "The resistivity times λ is 63.6 × 10⁻¹⁶ Ω m² in the ab plane and 29.8 along c, with a harmonic mean of 46.1.", "The remaining notes are on the crystal's structure and ground state.", "Learned potentials relaxed some other structures of this formula and put them higher, and DFT didn't calculate them, so one may still be lower."]}, "run_times": {"this_property": ["r²SCAN single point with band energies, 7 runs (16 atoms, 160 k-points): from 33 s (bands at 42 k-points) to 3.7 min (bands at 644 k-points) on 16 vCPUs (AMD EPYC), summing to 12 min.", "BoltzTraP2, band interpolation and Boltzmann transport, 4 runs (16 atoms, 7 bands): from 2 s (42 irreducible k-points) to 5 s (644 irreducible k-points) on 4 vCPUs (Intel Xeon), summing to 13 s.", "Together these used 3.2 vCPU-hours."]}}